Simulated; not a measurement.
{"formula": "Sr2ScRuO6", "space_group": "Fm-3m", "property": "phonon spectrum", "method": {"name": "harmonic phonons by finite displacements in r²SCAN", "program": "Our DFT code for the forces and phonopy 4.13 for the interpolation, with our own scripts for the force constants and sums", "known_error": "In our tests of r²SCAN, 11 of 136 crystals with a measured structure had an imaginary mode, and in 7 crystals whose lowest mode was at 20i to 73i cm⁻¹, VASP's lay within 9 cm⁻¹ of it."}, "notes": ["The force constants are from frozen waves at 4 distinct wavevectors, on a superlattice that is at least 11 Å across.", "Its magnetic state has less symmetry than its space group, as has any distortion that comes with it, which can split modes, and where it makes two kinds of one named point, the softer is listed.", "The LO–TO splitting is from Born charges and ε∞ found by perturbation theory in our DFT code with PBEsol+U, on the crystal as relaxed in PBEsol+U, with a U of 3.5 eV on Ru, so the longitudinal modes and the highest frequency are less sure than the rest.", "The zone's boundary is listed only where a wave doubles the cell.", "The dispersion's lines are in the reciprocal axes of the conventional cell, and run from Γ up to the wave that doubles the primitive cell. A point with * is interpolated, which is least sure for the lowest branches, and can make a real mode imaginary. At ζ = 0 the longitudinal modes have their shift for that direction. The moments make some equivalent directions unlike. Each line is only one of those, and its indices don't say which.", "A negative frequency is an imaginary one.", "The remaining notes are on the crystal's structure and ground state.", "r²SCAN can choose the wrong magnetic order, or give one to a crystal that really has none."], "caution": "Some of these results are doubtful; see the notes after them.", "values": {"has_imaginary_modes": true, "most_imaginary_frequency_cm-1": -123, "most_imaginary_at": "Γ", "highest_frequency_cm-1": 836, "optical_frequencies_at_gamma_cm-1": [-123, -121, -121, 109, 109, 109, 113, 114, 114, 243, 243, 257, 288, 288, 297, 380, 380, 382, 390, 392, 392, 591, 595, 595, 601, 607, 830], "frequencies_at_zone_boundary_cm-1": {"X": [-104, 86, 87, 87, 99, 99, 126, 126, 157, 171, 236, 236, 258, 258, 270, 273, 273, 286, 311, 311, 413, 413, 417, 456, 588, 588, 599, 601, 751, 797], "L": [92, 93, 96, 96, 99, 107, 110, 120, 122, 138, 141, 202, 221, 297, 297, 299, 302, 304, 353, 356, 369, 371, 431, 433, 585, 593, 618, 628, 794, 815]}, "dispersion_cm-1": {"(ζ, 0, 0)": {"ζ = 0": [-123, -121, -121, 0, 0, 0, 109, 109, 113, 114, 114, 145, 243, 245, 257, 288, 297, 377, 380, 383, 390, 392, 392, 405, 591, 595, 601, 607, 749, 830], "ζ = 1/2*": [-112, 67, 67, 95, 101, 104, 110, 111, 115, 116, 122, 187, 257, 261, 266, 289, 295, 295, 342, 346, 406, 409, 412, 426, 590, 592, 597, 613, 760, 818], "ζ = 1": [-101, 87, 87, 87, 98, 99, 127, 130, 157, 174, 233, 236, 255, 263, 268, 277, 287, 289, 304, 311, 410, 416, 420, 451, 591, 594, 596, 617, 758, 800]}, "(ζ, ζ, 0)": {"ζ = 0": [-123, -121, -121, 0, 0, 0, 109, 109, 113, 114, 114, 145, 243, 245, 257, 288, 297, 377, 380, 383, 390, 392, 392, 405, 591, 595, 601, 607, 749, 830], "ζ = 1/2*": [78, 85, 97, 100, 102, 111, 113, 121, 121, 131, 136, 192, 229, 273, 274, 294, 295, 314, 343, 355, 367, 372, 429, 440, 571, 596, 606, 608, 775, 802], "ζ = 1": [-104, 86, 87, 87, 99, 99, 126, 126, 157, 171, 236, 236, 258, 258, 270, 273, 273, 286, 311, 311, 413, 413, 417, 456, 588, 588, 599, 601, 751, 797]}, "(ζ, ζ, ζ)": {"ζ = 0": [-123, -121, -121, 0, 0, 0, 109, 109, 113, 114, 114, 145, 243, 244, 257, 288, 294, 377, 380, 382, 390, 392, 392, 406, 591, 595, 599, 607, 751, 830], "ζ = 1/4*": [-63, -42, -37, 67, 68, 101, 107, 108, 111, 125, 126, 158, 231, 267, 269, 305, 306, 337, 354, 356, 390, 392, 418, 421, 587, 596, 607, 618, 767, 828], "ζ = 1/2": [92, 93, 96, 96, 99, 107, 110, 120, 122, 138, 141, 202, 221, 297, 297, 299, 302, 304, 353, 356, 369, 371, 431, 433, 585, 593, 618, 628, 794, 815]}}, "density_of_states": {"bin_width_cm-1": 50, "percent_of_modes": [1, 13, 16, 7, 4, 12, 10, 8, 7, 0, 0, 7, 6, 0, 0, 4, 3], "percent_imaginary": 2.1}, "mean_frequency_cm-1": null, "zero_point_energy_meV_per_atom": null, "vibrational_entropy_J_per_K_mol_atoms": null, "isochoric_heat_capacity_J_per_K_mol_atoms": null}, "structure": {"cell": {"a": 7.982}, "sites": [["Sr", "8c", 0.25, 0.25, 0.25], ["Sc", "4a", 0, 0, 0], ["Ru", "4b", 0.5, 0.5, 0.5], ["O", "24e", 0.2576, 0, 0]], "relaxed_in": "r²SCAN", "starting_structure": "a calculated one from the Alexandria database"}, "ground_state": {"method": "r²SCAN", "program": "our DFT code", "energy_above_hull_meV_per_atom": 8, "magnetic_order": "antiferromagnetic"}, "notes_on_the_results": {"notes": ["There are imaginary modes at 3 of the 4 wavevectors that were calculated. The lowest calculated mode is 123i cm⁻¹ at Γ. It has 100% of its kinetic energy on O. O moves furthest. So the crystal would distort at 0 K, unless zero-point motion prevents it. Heat can make such a structure stable, which harmonic phonons can't show.", "The optical frequencies at Γ are without the shift of the longitudinal modes, which takes none above the highest.", "The sums over the modes don't count as values, since they need every mode to be real. With every imaginary mode, which is 2.1% of all, taken as a real one of the same size, the sums over the zone give a mean frequency of 314 cm⁻¹, a zero-point energy of 58.3 meV per atom, and at 298 K an entropy of 23.8 and a heat capacity of 20.0 J/(K·mol of atoms). The lowest gap in the spectrum runs from 456 to 571 cm⁻¹.", "The forces are those of its calculated antiferromagnetic order at 0 K.", "The remaining notes are on the crystal's structure and ground state.", "The crystal lies 8 meV per atom above another structure of this formula, one from OQMD in space group C2/m.", "Without a U, the gap in r²SCAN of a compound with moments on an open d shell can be several times too narrow.", "The ground state leaves out spin–orbit coupling, which is strong on Ru, and can change or remove the moments, and with them the order and any gap."]}, "run_times": {"this_property": ["Our DFT code, r²SCAN single point, 30 runs (spin-polarised): from 22 s (20 atoms, 256 k-points) to 2.8 min (40 atoms, 128 k-points) on 16 vCPUs, summing to 51 min.", "Our DFT code, PBEsol+U single point, 3 runs (20 atoms, spin-polarised): from 12 s (36 k-points) to 29 s (256 k-points) on 4 vCPUs (AMD EPYC), summing to 56 s.", "Our DFT code, PBEsol+U relaxation (20 atoms, 72 k-points, spin-polarised, 5 steps): 11 s on 16 vCPUs (AMD EPYC).", "Our DFT code, PBEsol+U single point with band energies, 2 runs (20 atoms, 150 k-points, spin-polarised): 19 s (bands at 80 k-points) and 19 s (bands at 19 k-points) on 16 vCPUs (AMD EPYC).", "Our DFT code, PBEsol+U DFPT permittivity and Born charges with their ground state (20 atoms, 96 k-points, further k-points of its own for the field's response, spin-polarised): 40 s on 16 vCPUs (AMD EPYC).", "phonopy, phonon spectrum and thermal properties from given force constants (10 atoms): 3 s on 4 vCPUs (AMD EPYC).", "phonopy, phonon density of states from given force constants (10 atoms): 2 s on 4 vCPUs (AMD EPYC).", "phonopy, phonon dispersion from given force constants (10 atoms): 1 s on 4 vCPUs (AMD EPYC).", "Together these used 14 vCPU-hours."]}}